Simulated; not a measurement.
{"formula": "La8GeSb3Te4", "space_group": "R-3m", "property": "Mössbauer parameters", "of": {"nucleus": "121Sb"}, "method": {"name": "r²SCAN+rVV10", "program": "dft", "known_error": "In our tests its isomer shifts missed 16 measured ones by 0.5 mm/s on average, and its quadrupole couplings missed 83 measured ones of various elements, three of them Sb's, by 10% in the median."}, "notes": ["The parameters are for atoms at rest. Velocities are for the γ ray of 37.13 keV. The coupling is eQVzz, for the ground level's tabulated quadrupole moment Q of −543 mb (Stone, IAEA, INDC(NDS)-0833, 2021).", "The isomer shift is against InSb, from the density at the nucleus by a straight line that is fitted to the measured shifts of 16 sites. In our tests that line put InSb itself at +0.47 mm/s, and not at zero. How well it ranks similar crystals hasn't been tested.", "Spin–orbit coupling is left out, which can move the gradients at and beside Sb and Te. In our tests it moved some heavy elements' by next to nothing, and Bi's in Bi₂Se₃ by over half."], "caution": "Some of these results are doubtful; see the notes after them.", "values": {"sites": {"Sb": {"isomer_shift_mm_per_s": 1.19, "quadrupole_coupling_mm_per_s": -0.78, "Vzz_1e21_V_per_m2": 1.78, "asymmetry": 0.49, "Vzz_axis": "at 46° to its shortest bond (to La)"}}}, "structure": {"cell": {"a": 9.145, "c": 22.468}, "sites": [["La", "6c", 0, 0, 0.2528], ["La", "18h", 0.1613, 0.8387, 0.0782], ["Ge", "3a", 0, 0, 0], ["Sb", "9e", 0.5, 0, 0], ["Te", "3b", 0, 0, 0.5], ["Te", "9d", 0.5, 0, 0.5]], "relaxed_in": "r²SCAN+rVV10", "starting_structure": "a calculated one from the Alexandria database"}, "ground_state": {"method": "r²SCAN+rVV10", "program": "dft", "energy_above_hull_meV_per_atom": 5, "magnetic_order": "none"}, "notes_on_the_results": {"notes": ["At Sb, a coarser mesh of k-points changes the quadrupole coupling by 0.05 mm/s.", "By Löwdin's projections, Sb's valence shell holds 1.52 s and 3.89 p electrons, of which the p orbital along the axis of Vzz holds 1.30 electrons, and the two across it 1.29 each on average. These counts move charge from anions to cations, so they compare only between sites with like neighbours, and to about 0.03 electron. In our tests an imbalance of under 0.2 electron followed the gradient poorly. In a few test crystals an s electron was worth about −19 mm/s of shift, and a p electron +1."]}, "run_times": {"this_property": ["r²SCAN+rVV10 single point with electric field gradients, 2 runs (16 atoms): 21 s (6×6×6 k-mesh) and 25 s (7×7×7 k-mesh) on 16 vCPUs (AMD EPYC).", "r²SCAN+rVV10 single point (16 atoms, 432 k-points): 27 s on 16 vCPUs (AMD EPYC).", "Together these used 19 vCPU-minutes."]}}